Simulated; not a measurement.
{"formula": "HgCd2S3", "space_group": "Cmc2_1", "property": "surface energy and band edges", "of": {"face": "(1 1 0)", "termination": "HgCdS2, with Cd2S2 at 2.07 Å beneath it as cut"}, "method": {"name": "r²SCAN+rVV10 on a slab, with HSE06 for the band edges that are marked so", "program": "dft", "known_error": "In our tests on ten faces, ionisation energies were on average 0.4 eV off in HSE06 and 0.8 in r²SCAN, and up to 1.1 and 1.7 too low (MgO), and seven faces' affinities 0.3 and 0.4 eV off on average, and up to 0.9 and 1.2; the surface energy is untested."}, "notes": ["The cut breaks 4.1 Cd–S (2.53 Å) and 4.1 Hg–S (2.55 Å) bonds per nm², for the two new faces together.", "The slab is bare and stoichiometric. A learned potential (PET-OMat) chose its cut and starting positions, from which r²SCAN+rVV10 relaxed it, with its middle held. A reconstruction may have been missed.", "The values leave out spin–orbit coupling.", "The remaining notes are on the crystal's structure and ground state.", "Without spin–orbit coupling, a narrow gap in r²SCAN+rVV10 of a compound of Sb, Te, Hg or Tl can be too wide as well as too narrow."], "values": {"surface_energy_J_per_m2": 0.43, "ionisation_energy_eV": 6.03, "electron_affinity_eV": 5.04, "ionisation_energy_hse06_eV": 6.38, "electron_affinity_hse06_eV": 4.77, "gap_at_face_eV": 0.99, "tensile_surface_stress_averaged_over_directions_N_per_m": 0.2, "outer_atoms_move_out_from_slab_middle_A": {"S": 0.11, "Hg": -0.3, "Cd": -0.56}}, "structure": {"cell": {"a": 12.447, "b": 7.189, "c": 6.767}, "sites": [["Hg", "4a", 0, 0.1678, 0], ["Cd", "8b", 0.1669, 0.3331, 0.4997], ["S", "4a", 0, 0.1683, 0.6216], ["S", "8b", 0.1679, 0.3351, 0.125]], "relaxed_in": "r²SCAN+rVV10", "starting_structure": "a calculated one from the Alexandria database", "slab": {"atoms": 36, "thickness_A": 18.7, "surface_cell": {"a": 6.77, "b": 7.19, "gamma": 90.0}}}, "ground_state": {"method": "r²SCAN+rVV10", "program": "dft", "energy_above_hull_meV_per_atom": 17, "magnetic_order": "none"}, "run_times": {"this_property": ["The learned potential PET-OMat, first guess at the structure, which DFT may not use (12 atoms): 8 s on 4 vCPUs (Intel Xeon).", "The learned potential PET-OMat, screening and relaxations of candidate slabs, 3 runs (at most 128 atoms): from 38 s (1 face) to 4.0 min (12 faces) on 16 vCPUs, summing to 5.4 min.", "r²SCAN+rVV10 relaxation in a fixed cell, 8 runs (cell with vacuum): from 22 s (24 atoms, 16 k-points, 6 steps) to 2.6 min (36 atoms, 16 k-points, 5 steps) on 16 vCPUs, summing to 9.3 min.", "r²SCAN+rVV10 single point, 10 runs (cell with vacuum): from 26 s (24 atoms, 20 k-points) to 89 s (60 atoms, 15 k-points) on 16 vCPUs (Intel Xeon), summing to 7.9 min.", "r²SCAN+rVV10 single point, 6 runs: from 31 s (24 atoms, 9 k-points, cell with vacuum) to 46 s (12 atoms, 120 k-points) on 4 vCPUs (Intel Xeon), summing to 3.7 min.", "r²SCAN+rVV10 single point with band energies, 4 runs (cell with vacuum): from 32 s (36 atoms, 20 k-points, bands at 16 k-points) to 2.7 min (60 atoms, 15 k-points, bands at 14 k-points) on 16 vCPUs, summing to 6.4 min.", "r²SCAN+rVV10 single point with band energies (12 atoms, 64 k-points, bands at 1 k-point): 20 s on 4 vCPUs (Intel Xeon).", "HSE06 single point (12 atoms, 64 k-points): 29 s on 16 vCPUs (AMD EPYC).", "HSE06 single point, 4 runs (cell with vacuum): from 39 s (24 atoms, 9 k-points) to 4.1 min (36 atoms, 6 k-points) on 16 vCPUs, summing to 8.7 min.", "Together these used 10 vCPU-hours.", "These runs were for 4 cuts of its faces together."]}}